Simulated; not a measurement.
{"formula": "Ga3Sn5F19", "space_group": "I4cm", "property": "electric field gradients and quadrupole couplings", "method": {"name": "r²SCAN", "program": "dft", "known_error": "In our tests on 74 crystals, 83 quadrupole couplings of various elements lay typically 10% from the measured ones, and within 25% four times in five, though small ones can be far off."}, "notes": ["The gradients are for atoms at rest. Vzz is the tensor's principal value of largest size. A coupling is the size of eQVzz/h, for the isotope's tabulated quadrupole moment Q (Stone, IAEA, INDC(NDS)-0833, 2021). A site's number counts its element's sites in the structure's order.", "Spin–orbit coupling is left out, which can move the gradients at and beside Sn. In our tests it moved some heavy elements' by next to nothing, and Bi's in Bi₂Se₃ by over half.", "The remaining notes are on the crystal's structure and ground state.", "The gap of a halide in r²SCAN is typically 25 to 35% too narrow, by our tests."], "caution": "Some of these results are doubtful; see the notes after them.", "structure": {"cell": {"a": 14.268, "c": 7.912}, "sites": [["Ga", "4a", 0, 0, 0], ["Ga", "8c", 0.1583, 0.6583, 0.2317], ["Sn", "4b", 0.5, 0, 0.0965], ["Sn", "16d", 0.0719, 0.2279, 0.1489], ["F", "4a", 0, 0, 0.2571], ["F", "8c", 0.0702, 0.5702, 0.318], ["F", "8c", 0.1183, 0.6183, 0.6619], ["F", "8c", 0.2411, 0.7411, 0.1391], ["F", "16d", 0.0326, 0.1268, 0.5119], ["F", "16d", 0.0571, 0.3097, 0.5809], ["F", "16d", 0.1088, 0.2519, 0.8876]], "relaxed_in": "r²SCAN", "starting_structure": "a guess, made by putting other elements into another crystal's structure, and relaxing or resizing it with learned potentials"}, "values": {"sites": {"Ga1": {"Vzz_1e21_V_per_m2": 6.57, "asymmetry": 0.0, "Vzz_axis": "along c (towards a neighbouring F)", "isotope": "69Ga", "quadrupole_coupling_size_MHz": 27.2, "highest_NQR_line_MHz": 13.6}, "Ga2": {"Vzz_1e21_V_per_m2": -4.4, "asymmetry": 0.24, "Vzz_axis": "towards a neighbouring F", "isotope": "69Ga", "quadrupole_coupling_size_MHz": 18.2, "highest_NQR_line_MHz": 9.18}, "Sn1": {"Vzz_1e21_V_per_m2": -8.18, "asymmetry": 0.41}, "Sn2": {"Vzz_1e21_V_per_m2": -13.3, "asymmetry": 0.47}, "F1": {"Vzz_1e21_V_per_m2": 14.0, "asymmetry": 0.0}, "F2": {"Vzz_1e21_V_per_m2": 7.72, "asymmetry": 0.83}, "F3": {"Vzz_1e21_V_per_m2": -5.99, "asymmetry": 0.57}, "F4": {"Vzz_1e21_V_per_m2": 10.6, "asymmetry": 0.3}, "F5": {"Vzz_1e21_V_per_m2": 8.48, "asymmetry": 0.48}, "F6": {"Vzz_1e21_V_per_m2": 9.35, "asymmetry": 0.46}, "F7": {"Vzz_1e21_V_per_m2": 12.1, "asymmetry": 0.2}}}, "ground_state": {"method": "r²SCAN", "program": "dft", "energy_above_hull_meV_per_atom": 6, "magnetic_order": "none"}, "notes_on_the_results": {"notes": ["By Löwdin's projections, Ga1's p orbital along the axis of Vzz holds 0.37 electrons, and the two across it 0.38 each on average; Ga2's p orbital along the axis of Vzz holds 0.38 electrons, and the two across it 0.37 each on average. These counts move charge from anions to cations, so they compare only between sites with like neighbours, and to about 0.03 electron. In our tests an imbalance of under 0.2 electron followed the gradient poorly.", "Where the asymmetry is near 1, Vzz's sign and axis say little."]}, "run_times": {"this_property": ["r²SCAN single point with electric field gradients (54 atoms, 45 k-points): 25 s on 16 vCPUs (AMD EPYC).", "r²SCAN single point (54 atoms, 45 k-points): 59 s on 16 vCPUs (AMD EPYC).", "Together these used 22 vCPU-minutes."]}}